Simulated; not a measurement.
{"formula": "KCaFeCl5", "space_group": "C2/c", "property": "refractive index and optical absorption", "method": {"name": "r²SCAN+U+rVV10 by independent particles, moved to HSE06's gap, without excitons, local fields, phonons or spin–orbit coupling", "program": "dft", "known_error": "We have no test on magnets, and in our tests on 54 other crystals with direct gaps over 1.2 eV, it missed the refractive index measured below the gap by 3% on average."}, "notes": ["In a magnet one shift for all transitions is crude, and those within an ion's own shell, which colour many such crystals, are missing.", "The onsets share the error of HSE06's gap. In our tests on 44 magnetic insulators of 3d metals, HSE06 missed the measured gap, mostly an edge of absorption, by 0.7 eV on average, and was usually too wide.", "The remaining notes are on the crystal's structure and ground state.", "In our tests on five chlorides and bromides, the gap in r²SCAN with a U was up to 1.5 eV too narrow.", "r²SCAN+U+rVV10 can choose the wrong magnetic order, or give one to a crystal that really has none."], "caution": "Some of these results are doubtful; see the notes after them.", "values": {"refractive_index_at_long_wavelengths": 1.65, "electronic_permittivity": 2.72, "refractive_index_at_589_nm": 1.67, "refractive_index_at_589_nm_by_polarisation": {"nearly perpendicular to the bc plane": 1.66, "along b": 1.68, "at 4° from c": 1.68}, "birefringence_at_long_wavelengths": 0.015, "birefringence_at_589_nm": 0.015, "abbe_number": 39, "onset_of_direct_absorption_at_1_per_μm_eV": 4.1, "onset_above_band_gap_eV": 0.36, "onset_of_direct_absorption_at_10_per_μm_eV": 6.03, "direct_absorption_at_589_nm_per_μm": 0, "efficiency_of_an_ideal_solar_cell_0.5_μm_thick_by_direct_absorption_percent": 0.0}, "structure": {"cell": {"a": 8.661, "b": 11.808, "c": 9.582, "beta": 111.93}, "sites": [["K", "4e", 0, 0.348, 0.25], ["Ca", "4a", 0, 0, 0], ["Fe", "4e", 0, 0.6814, 0.25], ["Cl", "4e", 0, 0.0912, 0.25], ["Cl", "8f", 0.1227, 0.2085, 0.6199], ["Cl", "8f", 0.174, 0.4341, 0.9427]], "relaxed_in": "r²SCAN+U+rVV10 (U = 2.5 eV on Fe)", "starting_structure": "a calculated one from the Alexandria database"}, "ground_state": {"method": "r²SCAN+U+rVV10", "program": "dft", "energy_above_hull_meV_per_atom": 58, "magnetic_order": "antiferromagnetic", "kind_of_order_is_decided_in_this_method": false}, "notes_on_the_results": {"notes": ["Every transition is moved up by 0.71 eV, which makes the least direct gap 3.76 eV, as in HSE06. That is also its band gap, to within 0.02 eV.", "The transition across r²SCAN+U+rVV10's least direct gap is forbidden or nearly so: its Kane energy 2|p|²/m is under 0.01 eV. No transition at that point up to 3.0 eV higher has a mean Kane energy of 1 eV.", "Direct absorption that is under 1 per μm, but can still matter in a thick piece, begins at the least direct gap of 3.76 eV.", "Some polarisation reaches 1 per μm at 4.08 eV, but from 4.40 to 5.00 eV none does, and only at 5.33 eV do they all. The first polarisation lies at 7° from a and the last along c, 74° apart. In between, the strongest absorption falls back to 0.00 per μm, at 4.53 eV.", "Up to 11 eV, the mean ε₂, smoothed by 0.1 eV, has peaks of 0.13 at 4.2 eV, 3.3 at 8.3 eV and 3.8 at 9.7 eV.", "A weaker band lies below the main absorption, and the onset at 1 per μm may be either's.", "The remaining notes are on the crystal's structure and ground state.", "The magnetic order is undecided, since the lowest states are too close to rank with confidence.", "The gap depends on the order: in r²SCAN+U+rVV10 and on the same k-points, another state, with a net moment of 4.0 μB per formula unit, has a gap that is 0.06 eV narrower."]}, "run_times": {"this_property": ["HSE06 single point with band energies (32 atoms, 8 k-points, bands at 4 k-points, spin-polarised): 85 s on 32 vCPUs (Intel Xeon).", "r²SCAN+U+rVV10 single point with independent-particle optics (32 atoms, 48 k-points, 24-point k-mesh for the optics, 340 bands, k·p interpolation between the k-points, spin-polarised): 99 s on 16 vCPUs (AMD EPYC).", "r²SCAN+U+rVV10 single point with independent-particle optics (32 atoms, 48 k-points, 1 k-point for the optics, 108 empty bands, spin-polarised): 2.5 min on 16 vCPUs (Intel Xeon).", "Together these used 1.9 vCPU-hours."]}}